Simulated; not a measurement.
{"formula": "AgTaO(SeO3)2", "space_group": "Cmcm", "property": "Seebeck coefficient against doping and temperature", "of": {"carriers": "holes"}, "method": {"name": "Boltzmann equation at a constant relaxation time, on r²SCAN's bands with spin–orbit coupling and without rVV10", "program": "The DFT code and BoltzTraP2 26.3.1", "known_error": "In our only tests with gaps over 1 eV in r²SCAN, on three oxides and TiCoSb, whose gaps reach 2.2 eV, it fell short of all 14 measured coefficients, typically by a third."}, "notes": ["BoltzTraP2 interpolated the bands from 179 k-points that symmetry leaves distinct, and misses further points near the edges by about 1 meV.", "Each mass is that of one parabolic band with as many holes and the same conductivity or Seebeck coefficient.", "While one sign of carrier conducts, the coefficient depends on how the relaxation time changes with energy, and not on its length. The second set of values has scattering in proportion to the density of states, which in doped crystals missed measurements by more, nearly always falling short, and sometimes had the wrong sign.", "The highest power factor is sought among the dopings of 10¹⁷ to 10²¹ per cm³ that give the coefficient the carriers' own sign, and leave the Fermi level within 0.5 eV of the gap.", "Doping only moves the Fermi level in the static crystal's bands, which is crude at 10²¹ per cm³. Phonon drag and polarons are left out, and whether the crystal can be so doped or so heated isn't calculated.", "The remaining notes are on the crystal's structure and ground state.", "r²SCAN+rVV10 puts Cu's and Ag's filled d levels too high, so such a compound's gap is typically 0.8 to 1.5 eV too narrow, and can close.", "With spin–orbit coupling a gap in r²SCAN+rVV10 is usually too narrow, so it needn't be nearer the real one than the gap without."], "caution": "Some of these results are doubtful; see the notes after them.", "values": {"net_doping_per_cm3": [1e+18, 1e+19, 1e+20, 1e+21], "seebeck_coefficient_microvolt_per_K": {"300 K": [730, 532, 334, 140], "600 K": [781, 583, 384, 184], "900 K": [798, 600, 401, 198]}, "seebeck_coefficient_with_scattering_by_density_of_states_microvolt_per_K": {"300 K": [696, 498, 299, 100], "600 K": [754, 555, 356, 156], "900 K": [779, 581, 382, 180]}, "seebeck_coefficient_by_axis_microvolt_per_K": {"a": {"300 K": [909, 711, 512, 300], "600 K": [873, 675, 476, 268], "900 K": [855, 656, 457, 252]}, "b": {"300 K": [718, 520, 321, 125], "600 K": [771, 573, 374, 174], "900 K": [791, 593, 394, 192]}, "c": {"300 K": [735, 536, 338, 143], "600 K": [778, 580, 381, 179], "900 K": [793, 594, 395, 192]}}, "conductivity_over_relaxation_time_1e18_per_ohm_m_s": {"300 K": [0.0038, 0.038, 0.37, 3.2], "600 K": [0.0021, 0.021, 0.21, 1.8], "900 K": [0.0014, 0.014, 0.14, 1.3]}, "conductivity_over_relaxation_time_by_axis_1e18_per_ohm_m_s": {"a": {"300 K": [0.00026, 0.0026, 0.027, 0.36], "600 K": [0.00043, 0.0043, 0.043, 0.46], "900 K": [0.0004, 0.004, 0.04, 0.4]}, "b": {"300 K": [0.0058, 0.058, 0.57, 4.6], "600 K": [0.003, 0.03, 0.29, 2.5], "900 K": [0.0019, 0.019, 0.19, 1.7]}, "c": {"300 K": [0.0053, 0.052, 0.52, 4.5], "600 K": [0.003, 0.029, 0.29, 2.6], "900 K": [0.0019, 0.019, 0.19, 1.7]}}, "fermi_level_below_the_valence_band_top_eV": {"300 K": [-0.17, -0.11, -0.05, 0.02], "600 K": [-0.4, -0.28, -0.16, -0.03], "900 K": [-0.64, -0.46, -0.28, -0.09]}, "conductivity_mass_in_electron_masses": {"300 K": [7.5, 7.5, 7.6, 8.9], "600 K": [13, 13, 14, 15], "900 K": [20, 20, 20, 22]}, "seebeck_mass_in_electron_masses": {"300 K": [6.3, 6.3, 6.2, 5.5], "600 K": [4.6, 4.6, 4.6, 4.2], "900 K": [3.5, 3.5, 3.5, 3.1]}, "highest_power_factor_over_relaxation_time_1e10_W_per_m_K2_s": {"300 K": 6.7, "600 K": 6.3, "900 K": 4.9}, "doping_at_that_power_factor_per_cm3": {"300 K": 6e+20, "600 K": 9e+20, "900 K": 1e+21}, "seebeck_coefficient_at_that_power_factor_microvolt_per_K": {"300 K": 184, "600 K": 198, "900 K": 202}, "gap_of_these_bands_eV": 2.4}, "structure": {"cell": {"a": 10.675, "b": 7.766, "c": 7.28}, "sites": [["Ag", "4a", 0, 0, 0], ["Ta", "4b", 0, 0.5, 0], ["Se", "8g", 0.2128, 0.2368, 0.25], ["O", "4c", 0, 0.5838, 0.25], ["O", "8g", 0.1469, 0.0425, 0.25], ["O", "16h", 0.1317, 0.3291, 0.0656]], "relaxed_in": "r²SCAN+rVV10", "starting_structure": "a measured one from the Crystallography Open Database"}, "ground_state": {"method": "r²SCAN+rVV10", "program": "dft", "energy_above_hull_meV_per_atom": 0, "magnetic_order": "none"}, "notes_on_the_results": {"notes": ["The holes are so heavy that they may hop rather than move in bands, which the calculation assumes.", "The bands have a gap of 2.40 eV, against a gap of 2.52 eV without spin–orbit coupling.", "Within 0.3 eV of their top, the valence bands have maxima at the zone-boundary point k = (0.5, 0.5, 0) (one valley) and at a point near k = (0, 0.73, 0) (2 valleys, 0.07 eV lower). Here k is in the reciprocal axes of the conventional cell. Valleys with a barrier of under 15 meV between them count as one.", "The values without an axis are for grains of all orientations side by side. It can conduct under 5% as well along a as it does at best, so the coefficient there is of little use."]}, "run_times": {"this_property": ["r²SCAN single point, 2 runs (22 atoms): 14 s (36 k-points) and 23 s (128 k-points) on 4 vCPUs (AMD EPYC).", "r²SCAN single point with band energies (22 atoms, 36 k-points, bands at 53 k-points): 12 s on 16 vCPUs (AMD EPYC).", "r²SCAN single point with band energies (22 atoms, 36 k-points, bands at 21 k-points): 20 s on 4 vCPUs (AMD EPYC).", "r²SCAN+SOC single point with band energies, 3 runs (22 atoms, 36 k-points): from 24 s (bands at 32 k-points) to 67 s (bands at 107 k-points) on 16 vCPUs (AMD EPYC), summing to 2.2 min.", "BoltzTraP2, band interpolation and Boltzmann transport (22 atoms, 12 bands, 179 irreducible k-points): 6 s on 4 vCPUs (AMD EPYC).", "BoltzTraP2, band interpolation and search for valleys (22 atoms, 12 bands, 179 irreducible k-points): 3 s on 4 vCPUs (AMD EPYC).", "Together these used 43 vCPU-minutes."]}}